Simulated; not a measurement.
{"formula": "CuH10As4O16", "space_group": "P-1", "property": "altermagnetism and spin splitting", "method": {"name": "r²SCAN+U+rVV10 (U = 3 eV on Cu)", "program": "dft", "known_error": "Its classing of a given order agreed with a second analysis for all 137 antiferromagnets in our tests, so it is as sure as the calculated order and structure."}, "notes": ["In the calculated order, spins are opposed in all of the Cu–Cu pairs at 5.36 Å and in none at 7.51 Å. The real crystal's pattern can be another.", "The remaining notes are on the crystal's structure and ground state.", "In our tests on ten oxides and oxychlorides of divalent Cu, the gap in r²SCAN with a U missed measured ones by 0.4 eV on average, and was from 1.0 too narrow to 0.4 too wide.", "r²SCAN+U+rVV10 can choose the wrong magnetic order, or give one to a crystal that really has none."], "values": {"is_altermagnet": false, "largest_spin_moment_within_a_sphere_μB": 0.75}, "structure": {"cell": {"a": 5.364, "b": 7.506, "c": 8.076, "alpha": 105.92, "beta": 97.73, "gamma": 93.84}, "sites": [["Cu", "1a", 0, 0, 0], ["H", "2i", 0.0217, 0.4102, 0.2157], ["H", "2i", 0.0948, 0.1103, 0.427], ["H", "2i", 0.3336, 0.288, 0.927], ["H", "2i", 0.4139, 0.9609, 0.3042], ["H", "2i", 0.4348, 0.4598, 0.3446], ["As", "2i", 0.04, 0.2827, 0.6995], ["As", "2i", 0.4156, 0.8089, 0.7909], ["O", "2i", 0.1029, 0.2448, 0.4914], ["O", "2i", 0.1134, 0.904, 0.2735], ["O", "2i", 0.1348, 0.5317, 0.2646], ["O", "2i", 0.1425, 0.789, 0.8659], ["O", "2i", 0.3154, 0.3633, 0.842], ["O", "2i", 0.3299, 0.1554, 0.0544], ["O", "2i", 0.4104, 0.9753, 0.6817], ["O", "2i", 0.4111, 0.6008, 0.6361]], "relaxed_in": "r²SCAN+U+rVV10 (U = 3 eV on Cu)", "starting_structure": "a calculated one from the Materials Project"}, "ground_state": {"method": "r²SCAN+U+rVV10", "program": "dft", "energy_above_hull_meV_per_atom": 6, "magnetic_order": "antiferromagnetic"}, "notes_on_the_results": {"notes": ["It isn't an altermagnet, since a translation takes one spin's atoms to the other's, which makes the two spins' bands the same at every k-point. None of the orders that were searched is one."]}}